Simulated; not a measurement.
{"formula": "HgCd2S3", "space_group": "Cc", "property": "electronic permittivity and Born charges", "method": {"name": "HSE06 perturbation theory, with the ions held, on the structure from r²SCAN+rVV10", "program": "dft", "known_error": "In our tests of HSE06 on 19 crystals without moments, the electronic permittivity was typically 2% from the measured one, and at worst 35% too low."}, "notes": ["The indices and the reflectance, at normal incidence, hold well below the gap and above the vibrations, and the polarisability is by Clausius and Mossotti's relation. A single permittivity is a mean over directions, and the single index and the reflectance follow from the mean electronic permittivity. The principal indices are listed lowest first, and the birefringence is their spread.", "Tensors have x along a and y in the plane of a and b, and a Born tensor is that of the atom at its site's listed position, with a row for each direction of the field. An element's sites are numbered in the structure's order.", "The structure's stability wasn't tested in HSE06.", "The values leave out spin–orbit coupling.", "The remaining notes are on the crystal's structure and ground state.", "Without spin–orbit coupling, a narrow gap in r²SCAN+rVV10 of a compound of Sb, Te, Hg or Tl can be too wide as well as too narrow."], "caution": "Some of these results are doubtful; see the notes after them.", "values": {"electronic_permittivity": 5.88, "refractive_index": 2.43, "principal_refractive_indices": [2.42, 2.425, 2.431], "birefringence": 0.011, "reflectance_below_the_gap": 0.173, "electronic_polarisability_Å3_per_formula_unit": 22.4, "electronic_permittivity_tensor": [[5.89, 0, -0.01], [0, 5.85, 0], [-0.01, 0, 5.9]], "born_charges_e": [{"site": "Hg", "mean": 2.58, "tensor": [[2.56, 0.01, -0.04], [0.01, 2.55, 0.1], [-0.05, -0.1, 2.64]]}, {"site": "Cd1", "mean": 2.23, "tensor": [[2.25, -0.11, -0.05], [0.15, 2.24, 0.11], [-0.05, -0.11, 2.21]]}, {"site": "Cd2", "mean": 2.23, "tensor": [[2.23, 0.13, 0.08], [-0.13, 2.25, 0], [0.09, 0, 2.21]]}, {"site": "S1", "mean": -2.41, "tensor": [[-2.34, -0.05, 0.02], [-0.05, -2.36, 0.04], [0.02, 0.03, -2.52]]}, {"site": "S2", "mean": -2.32, "tensor": [[-2.3, -0.08, 0.05], [-0.06, -2.39, 0.07], [0.06, 0.04, -2.27]]}, {"site": "S3", "mean": -2.32, "tensor": [[-2.4, -0.03, -0.07], [-0.01, -2.29, 0.01], [-0.07, 0.02, -2.27]]}]}, "structure": {"cell": {"a": 7.182, "b": 12.436, "c": 7.188, "beta": 109.53}, "sites": [["Hg", "4a", 0, 0.0841, 0], ["Cd", "4a", 0.0001, 0.25, 0.5002], ["Cd", "4a", 0.4985, 0.0829, 0.5002], ["S", "4a", 0.3729, 0.4159, 0.123], ["S", "4a", 0.3739, 0.2483, 0.6266], ["S", "4a", 0.3774, 0.0837, 0.1266]], "relaxed_in": "r²SCAN+rVV10", "starting_structure": "a calculated one from the Alexandria database"}, "ground_state": {"method": "r²SCAN+rVV10", "program": "dft", "energy_above_hull_meV_per_atom": 18, "magnetic_order": "none"}, "notes_on_the_results": {"notes": ["The DFT code puts the error of ε∞ from its k-points at 0.16, or 2.7% of its mean, which is within the 5% that we allow.", "Where the gap without exact exchange is narrow or closed, as it is here, HSE06's electronic permittivity can be far off."]}, "run_times": {"this_property": ["HSE06 single point (12 atoms, 3×3×3 k-mesh): 31 s on 16 vCPUs (AMD EPYC).", "HSE06 DFPT permittivity and Born charges with their ground state (12 atoms, 3×3×3 k-mesh, 6×6×6 k-mesh for the field's response in a reduced basis, 2×2×2 k-mesh for the exact exchange in that response): 25 min on 32 vCPUs (AMD EPYC).", "Together these used 13 vCPU-hours."]}}